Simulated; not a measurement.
{"formula": "Sr3Zn2", "space_group": "R-3c", "property": "electric field gradients and quadrupole couplings", "method": {"name": "r²SCAN", "program": "dft", "known_error": "These runs use the DFT code's usual PAW data, as the ground state did."}, "notes": ["The gradients are for atoms at rest. Vzz is the tensor's principal value of largest size. A coupling is the size of eQVzz/h, for the isotope's tabulated quadrupole moment Q (Stone, IAEA, INDC(NDS)-0833, 2021).", "The gradients are those of the magnetic state, whose order, uneven filling of the orbitals or slight distortion can give a site a gradient or an asymmetry that the structure's symmetry forbids. Where it makes a site's atoms differ, the largest is given. An NQR line leaves out the hyperfine field of that order, which would split it."], "caution": "Some of these results are doubtful; see the notes after them.", "values": {"sites": {"Sr": {"Vzz_1e21_V_per_m2": 4.8, "asymmetry": 0.44, "isotope": "87Sr", "quadrupole_coupling_size_MHz": 35.4, "highest_NQR_line_MHz": 5.81}, "Zn": {"Vzz_1e21_V_per_m2": -3.46, "asymmetry": 0.0, "Vzz_axis": "along c (towards a neighbouring Zn)", "isotope": "67Zn", "quadrupole_coupling_size_MHz": 10.2, "highest_NQR_line_MHz": 3.07}}}, "structure": {"cell": {"a": 7.921, "c": 20.841}, "sites": [["Sr", "18e", 0.3836, 0, 0.25], ["Zn", "12c", 0, 0, 0.1914]], "relaxed_in": "r²SCAN", "starting_structure": "a calculated one from the Alexandria database"}, "ground_state": {"method": "r²SCAN", "program": "dft", "energy_above_hull_meV_per_atom": null, "magnetic_order": "ferromagnetic"}, "notes_on_the_results": {"notes": ["At Sr, a coarser mesh of k-points may change the gradient by up to a quarter, or by 0.04 × 10²¹ V/m² where it is small.", "The remaining notes are on the crystal's structure and ground state.", "DFT often gives a metal weak moments that the real one lacks, so this one's may not be real.", "We don't give the energy above the hull, which is in doubt."]}, "run_times": {"this_property": ["r²SCAN single point with electric field gradients (10 atoms, 11×11×11 k-mesh, spin-polarised): 2.4 min on 16 vCPUs (Intel Xeon).", "r²SCAN single point with electric field gradients on a coarser k-mesh as a check (10 atoms, 8×8×8 k-mesh, spin-polarised): 1.9 min on 4 vCPUs (Intel Xeon).", "Together these used 45 vCPU-minutes."]}}